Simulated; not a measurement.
{"formula": "ZnSnP2O7", "space_group": "P-1", "property": "lattice thermal conductivity", "of": {"temperature_K": 300}, "method": {"name": "the phonons' Boltzmann equation with three-phonon, four-phonon and isotope scattering, and wave-like tunnelling between branches, on forces from r²SCAN", "program": "The DFT code, phono3py 4.13 and FourPhonon 1.3, with our own scripts for the force constants", "known_error": "In our test of r²SCAN near 300 K on 44 crystals that are bonded in three dimensions, it lay typically 13% above single crystals' measured values and 50% above polycrystals', and one in ten was off by a factor of 2."}, "notes": ["The crystal is taken as perfectly ordered, and any mixing of its elements on one kind of site, as in a solid solution, would usually lower the conductivity, and greatly if their masses differ widely.", "The conductivity is a mean over directions, for the perfect lattice as it is at 0 K, whether or not that survives to this temperature.", "The force constants were fitted to the forces in 142 randomly displaced supercells, with Born charges found by perturbation theory with r²SCAN.", "The strongest bonds set the cubic forces' share, which says little of a loosely held atom.", "The carriers' medians are weighted by the heat that each mode carries, and that of the free path needn't be the product of the other two. These medians follow whichever modes still carry the heat, so more scattering can raise them.", "Branches are counted from the lowest at each wavevector.", "The phonons' mesh has 343 wavevectors, and a listed mode's share of the heat is that of all its equivalent wavevectors together. The modes nearest Γ also stand for the longer waves that the mesh misses, so their shares, and those of the lowest frequencies, depend on the mesh. The four-phonon rates are sampled at random, so the lifetime and share of a mode that is scattered mostly that way can be far off.", "Tunnelling between branches is in the conductivity, and is left out of the shares of the heat and of the medians.", "An element's sites are numbered in the order in which the structure lists them.", "Wavevectors q are in the reciprocal axes of the conventional cell.", "The values leave out spin–orbit coupling.", "The remaining notes are on the crystal's structure and ground state.", "The gap in r²SCAN is typically 20 to 30% too narrow, by our tests."], "caution": "The crystal's structure or ground state is in some doubt; see the notes after the results.", "values": {"conductivity_W_per_m_K": 1.5, "conductivity_by_axis_W_per_m_K": {"a": 1.3, "b": 1.9, "c": 1.2}, "principal_conductivities_W_per_m_K": [1.1, 1.3, 2.1], "isotopically_pure_conductivity_W_per_m_K": 1.5, "conductivity_in_100_nm_grains_W_per_m_K": 1.2, "conductivity_by_axis_within_one_100_nm_grain_W_per_m_K": {"a": 1.1, "b": 1.6, "c": 1.0}, "frequency_below_which_heat_is_carried_in_100_nm_grains_cm-1": {"50%": 48, "90%": 251}, "percent_of_heat_by_the_lowest_three_branches_in_100_nm_grains": 57, "lattice_thermal_diffusivity_mm2_per_s": 0.74, "isochoric_heat_capacity_MJ_per_m3_K": 2.0, "heat_carriers": {"median_free_path_nm": 10, "median_speed_km_per_s": 2.2, "median_lifetime_ps": 4.6, "percent_of_heat_capacity_that_carries_half_the_heat": 0.76}, "frequency_below_which_heat_is_carried_cm-1": {"50%": 37, "90%": 226}, "percent_of_heat_by_frequency_cm-1": {"0 to 50": 61, "50 to 100": 19, "100 to 150": 5, "150 to 200": 4, "200 to 250": 3, "250 to 300": 1, "300 to 350": 1, "350 to 400": 0, "400 to 450": 1, "over 450": 5}, "percent_of_heat_by_branch": {"1": 24, "2": 26, "3": 15, "4": 4, "5": 4, "6": 2, "7 to 66": 25}, "modes_that_carry_the_most_heat": [{"branch": 2, "at": "q = (0, 0, 1/7)", "equivalent_wavevectors": 2, "frequency_cm-1": 15, "speed_km_per_s": 4.0, "lifetime_ps": 24, "percent_of_heat": 4.3}, {"branch": 1, "at": "q = (0, 1/7, 0)", "equivalent_wavevectors": 2, "frequency_cm-1": 18, "speed_km_per_s": 3.5, "lifetime_ps": 28, "percent_of_heat": 4.3}, {"branch": 1, "at": "q = (0, 0, 1/7)", "equivalent_wavevectors": 2, "frequency_cm-1": 12, "speed_km_per_s": 3.3, "lifetime_ps": 27, "percent_of_heat": 3.4}, {"branch": 3, "at": "q = (0, 0, 1/7)", "equivalent_wavevectors": 2, "frequency_cm-1": 25, "speed_km_per_s": 3.9, "lifetime_ps": 18, "percent_of_heat": 3.2}, {"branch": 2, "at": "q = (0, 1/7, 0)", "equivalent_wavevectors": 2, "frequency_cm-1": 21, "speed_km_per_s": 2.6, "lifetime_ps": 34, "percent_of_heat": 2.8}, {"branch": 2, "at": "q = (0, 1/7, 1/7)", "equivalent_wavevectors": 2, "frequency_cm-1": 27, "speed_km_per_s": 3.8, "lifetime_ps": 15, "percent_of_heat": 2.7}, {"branch": 2, "at": "q = (1/7, 0, 0)", "equivalent_wavevectors": 2, "frequency_cm-1": 21, "speed_km_per_s": 2.6, "lifetime_ps": 26, "percent_of_heat": 2.2}, {"branch": 3, "at": "q = (1/7, 0, 0)", "equivalent_wavevectors": 2, "frequency_cm-1": 31, "speed_km_per_s": 4.1, "lifetime_ps": 8.4, "percent_of_heat": 1.8}], "heat_capacity_weighted_anharmonic_linewidth_percent_of_frequency": 3.8, "cubic_forces_at_classical_thermal_displacements_percent_of_harmonic": 14, "four_phonon_percent_of_heat_carrying_phonons_scattering": 27, "tunnelling_percent_of_conductivity": 22}, "structure": {"cell": {"a": 6.816, "b": 6.854, "c": 7.269, "alpha": 70.4, "beta": 85.64, "gamma": 73.87}, "sites": [["Zn", "2i", 0.2106, 0.4609, 0.0798], ["Sn", "2i", 0.268, 0.7786, 0.4065], ["P", "2i", 0.1834, 0.3092, 0.7083], ["P", "2i", 0.3653, 0.8359, 0.8269], ["O", "2i", 0.033, 0.28, 0.5862], ["O", "2i", 0.0809, 0.4106, 0.8653], ["O", "2i", 0.2146, 0.834, 0.6846], ["O", "2i", 0.318, 0.0767, 0.8363], ["O", "2i", 0.3329, 0.4303, 0.5905], ["O", "2i", 0.3338, 0.6959, 0.0335], ["O", "2i", 0.413, 0.2179, 0.2352]], "relaxed_in": "r²SCAN", "starting_structure": "a calculated one from the Materials Project"}, "ground_state": {"method": "r²SCAN", "program": "dft", "energy_above_hull_meV_per_atom": 39, "magnetic_order": "none"}, "notes_on_the_results": {"notes": ["The direction of the lowest principal value lies 19° from the normal to a and b.", "The conductivity would be 34% higher without four-phonon scattering, and unchanged in the relaxation-time approximation.", "Our own correction for the longest sound waves, which phono3py's mesh samples poorly, gives 13% of the conductivity.", "The grains' walls are taken to scatter every phonon. The conductivity in grains includes 0.33 W/(m K) of tunnelling, which was calculated again with the walls' scattering added to the modes' widths. The values by axis within one grain include tunnelling.", "Tunnelling isn't calculated again for the mean values without four-phonon scattering and with one isotope of each element, but is held at 0.33 W/(m K).", "By the fitted force constants, the lowest optical mode at Γ is 50 cm⁻¹, with 40% of its kinetic energy on Sn, 35% on O (11% on O1) and 18% on Zn; and the lowest mode of the waves that double the cell, at q = (1/2, 0, 0), is 26 cm⁻¹, moving the atoms mostly along c, with 48% of its kinetic energy on Sn, 26% on O, 15% on Zn and 10% on P. Under 40 cm⁻¹ the fit can be off by tens of cm⁻¹, and can hide a weak instability. A mode can be low because its atoms are heavy, so these shares needn't show which atom is held most loosely.", "A separate calculation of its harmonic spectrum, by frozen waves, found no imaginary mode at its own wavevectors.", "The remaining notes are on the crystal's structure and ground state.", "Another structure of this formula, one from the Materials Project in space group P2_1/c, lies 7 meV per atom below the crystal."]}, "run_times": {"this_property": ["Drawing of randomly displaced supercells: 4 s on 4 vCPUs (Intel Xeon).", "r²SCAN single point, 110 runs: from 5 s (88 atoms, 4 k-points) to 50 s (110 atoms, 2×2×2 k-mesh) on 16 vCPUs, summing to 28 min.", "r²SCAN single point, 36 runs: from 21 s to 39 s (both of those: 66 atoms, 4 k-points) on 4 vCPUs (Intel Xeon), summing to 16 min.", "r²SCAN DFPT permittivity and Born charges with their ground state (22 atoms, 36 k-points, further k-points of its own for the field's response): 16 s on 16 vCPUs (AMD EPYC).", "phono3py and FourPhonon, phonon Boltzmann transport with three-phonon scattering and randomly sampled four-phonon processes, after a fit of force constants to given forces (22 atoms, 343 three-phonon q-points): 18 min on 16 vCPUs (Intel Xeon).", "Together these used 13 vCPU-hours."]}}